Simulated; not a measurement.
{"formula": "Sr6Pd2Pt", "space_group": "Pnnm", "property": "orbital make-up of the electronic states", "method": {"name": "r²SCAN, with Löwdin's projections of the states", "program": "our DFT code", "known_error": "In our tests on 61 crystals, our DFT code and VASP agreed within 0.05 eV on a centre and 1 point on a share nine times in ten, but another choice of orbitals often changes a share by 10 to 60% of itself, and typically moves a centre by 0.1 eV, or by 0.3 for an early metal's d and 0.7 for a metal's p."}, "notes": ["Our DFT code projects the states on free atoms' orbitals, made orthogonal by Löwdin's method, and our own script averages over energy, so counts and shares are approximate.", "A shell's centre is the mean energy of the middle 80% of its filled states, over all its element's atoms, and its marks are the means around their 10% and 90% points. Its count includes its share of the bonds, so a formally empty shell has one too.", "Energies are from the Fermi level, and states are counted down to −12 eV. A shell may have gaps between its marks, so its centre is a mean and needn't be a level. Weight in a distant band can pull a mark far out, and the centre too.", "Densities of states are of both spins, and are converged to about 5%, except beside narrow peaks and in dips. Those at the Fermi level are averaged over about 0.1 eV, so beside a steep edge they take in its tail.", "The rest of the states lies in shells that aren't named, such as most elements' outer s, or in no orbital, as between the atoms. Most metals' empty p shells aren't projected on, so their neighbours' counts and shares take in part of that weight.", "The empty d shell of Sr is projected on for the shares, and not for the counts.", "The d shell of Sr is wide enough to take in part of the neighbours' states, so its weight at the Fermi level can be too high.", "These states are calculated without spin–orbit coupling, which would split Pt 5d."], "structure": {"cell": {"a": 7.16, "b": 7.574, "c": 12.871}, "sites": [["Sr", "4g", 0.2249, 0.1692, 0], ["Sr", "8h", 0.2417, 0.6665, 0.1644], ["Pd", "4e", 0, 0, 0.177], ["Pt", "2c", 0, 0.5, 0]], "relaxed_in": "r²SCAN", "starting_structure": "a calculated one from the Alexandria database"}, "values": {"filled_shells": {"Pd 4d": {"electrons_per_atom": 9.8, "centre_eV": -2.74, "lower_mark_eV": -3.0, "upper_mark_eV": -2.6}, "Pt 5d": {"electrons_per_atom": 9.6, "centre_eV": -2.89, "lower_mark_eV": -3.1, "upper_mark_eV": -2.6}}, "states_at_the_fermi_level_per_eV_per_atom": 0.4, "mean_states_per_eV_per_atom_in_ranges_from_the_fermi_level": {"−1.5 to 0 eV": 0.44, "−0.3 to 0 eV": 0.48, "0 to 0.3 eV": 0.54, "0 to 1.5 eV": 0.78}, "shares_at_the_fermi_level_percent": {"Sr 4d": 64, "Pd 4d": 2, "Pt 5d": 1, "the rest": 34}, "states_at_the_fermi_level_per_eV_per_atom_of_its_element": {"Sr 4d": 0.38, "Pd 4d": 0.03, "Pt 5d": 0.034}}, "ground_state": {"method": "r²SCAN", "program": "our DFT code", "energy_above_hull_meV_per_atom": 40, "magnetic_order": "none"}, "notes_on_the_results": {"notes": ["Within 1.5 eV of the Fermi level the density of states, per eV and atom and averaged over about 0.1 eV, is highest (1.39) at the upper end of that range. Within 1.5 eV of the Fermi level it is lowest (0.15) at the lower end of that range."]}, "run_times": {"this_property": ["Our DFT code, r²SCAN single point with density of states, 2 runs (18 atoms, 75 k-points, 405-point k-mesh for the density of states): 41 s to 1.8 min each on 16 vCPUs.", "Of these, the runs added for the analysis of the shells (methods run: r²SCAN) used 28 vCPU-minutes.", "Of these, the runs added for the analysis of the Fermi level (methods run: r²SCAN) used 11 vCPU-minutes.", "A calculation may also rest on runs that weren't added for it."]}}